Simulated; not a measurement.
{"material": "amorphous SiO₂/largely crystalline HfO₂ with an oxide layer of 75% Y and 25% Eu", "family": "dipole layers between amorphous silica and largely crystalline hafnia", "design": {"dopant": "Y", "codopant": "Eu", "share": 25}, "added_cations_1e14_per_cm2": {"Eu": 1.81, "Y": 5.44}, "method": "Learned potentials made this structure. NEP89 quenched the two films, and PET-MAD relaxed them, and then, with every mass set to 25 u, melted the middle of the stack at 5000 K, held it at 3200 K for 4.5 ps, cooled it to 1400 K in 9 ps and then to 100 K, and relaxed it. r²SCAN in VASP at 420 eV (PAW, Γ point, dipole correction) then relaxed it for up to 12 steps, towards 0.12 eV/Å. Atoms tagged 0 stayed where the potentials put them, and those tagged 2 moved as one body. A threshold shift is the vacuum step of a blank, which is the same stack with a layer of HfO₂, less this stack's. The learned potential is poor for open 4f shells, so it melted Y in place of Eu, and only the DFT relaxation tells the two apart. There Eu is trivalent, with its 4f electrons held in the core, so their levels are left out of the gap. Our DFT code has no PAW file of Eu, Gd or Yb with 4f in the core, so VASP calculated these cells. The undoped ones are our DFT code's.", "check_against_measurements": "This method missed its check: for six elements, differences between mean shifts were 0.32 V off, where 0.25 was allowed and predicting no change gives 0.44. That supports a large change's direction, and not its size. The other quantities are unchecked. No measured shift was compared for Eu. Measured with Y alone, in other stacks: −0.14 V for 0.1 nm of its oxide, and −0.22 V for 0.7 nm (Zheng et al., IEEE Transactions on Electron Devices, 2022).", "limits": "There is no silicon channel, gate metal or fixed charge, and the layer was put at the interface by hand. The potentials have no explicit long-range electrostatics. PET-MAD's energies favour large dipoles more than r²SCAN's do, so it probably exaggerates differences between layers. The slab's free faces can set its gap. The melt's height is fixed by an assumed volume for each oxide, which the added thickness mostly repeats.", "note": "This is one small glass. Its step scatters from glass to glass by 0.6 to 1.2 V, depending on the layer, so only the mean of many is a prediction. A state's shares are of its weight inside VASP's PAW spheres, and another division would give other shares.", "zero_of_the_shifts": "The blank only adds HfO₂ to HfO₂, which should shift nothing, yet its vacuum step lies 0.26 ± 0.05 V from that of the stack with no layer, for an unknown cause. So the zero of these shifts is unsure by about that much, and those from the blank were mostly more negative than the measured ones.", "threshold_shift_of_all_cells_V": {"mean": -0.601, "standard_error": 0.073, "cells": 128, "mean_from_the_stack_with_no_layer": -0.336}, "r2SCAN": {"vacuum_step_hafnia_less_silica_eV": -1.064, "slab_gap_eV": 3.749, "highest_filled_state_shares": {"O": 0.85, "Si": 0.0, "Hf": 0.01, "Y": 0.13, "Eu": 0.0}, "lowest_empty_state_shares": {"O": 0.14, "Si": 0.0, "Hf": 0.86, "Y": 0.0, "Eu": 0.0}, "threshold_shift_V": -0.596, "largest_force_left_eV_per_angstrom": 0.286, "dopants": {"Eu": {"effective_coordination_number": 6.0, "oxygen_bond_angstrom": 2.35, "share_of_its_oxygens_on_Si": 0.08, "share_of_its_oxygens_on_Hf": 0.85}, "Y": {"effective_coordination_number": 4.36, "oxygen_bond_angstrom": 2.215, "share_of_its_oxygens_on_Si": 0.4, "share_of_its_oxygens_on_Hf": 0.5}}, "Si_O_Si_bridges": 44, "oxygens_on_one_Si": 8, "O_O_bonds": 0}, "structure_from_the_learned_potentials": {"cell_angstrom": [10.5, 10.5, 29.0], "elements": "O O O O O O Si O O O O Si O Si O O O O O O Si Si O O O Si O O Si Si O O Si O O O Si Si O O O Si O Si O Si O O O O O Si Si Si O O Si Si O Si O Si O Si O O O Si O O O Si O Hf Hf O O Hf O Hf Hf O O Hf O O Hf O O O O O Hf Hf Hf O O O O O O Hf O Hf O O O Hf O Hf O Hf Hf Hf O O Hf O O O O O O Hf O O O O O O O O Hf O O O Hf Hf O O Hf Hf O O Y Y O O Eu O O O Y Eu O Y O O O Y Y O O O", "tags": "01110010100100101010101110010100001011001011010001100111001001001101110112221122112222222111111122212222122211122111112121111222112112212122211111111111111111111111", "positions_angstrom": [[5.513, 0.102, 5.37], [9.673, 0.782, 9.773], [10.412, 6.534, 11.903], [6.156, 6.969, 10.175], [1.048, 9.253, 6.134], [4.401, 6.578, 8.258], [4.323, 3.307, 9.449], [0.268, 1.223, 5.329], [5.398, 3.176, 13.225], [9.171, 1.807, 7.315], [7.974, 6.078, 5.201], [5.882, 3.769, 11.819], [6.774, 4.021, 6.179], [9.333, 6.546, 7.943], [6.698, 2.472, 11.196], [2.059, 8.61, 8.447], [9.857, 8.992, 10.917], [5.366, 3.629, 8.261], [9.315, 6.745, 9.551], [2.837, 3.448, 8.821], [5.12, 7.685, 9.185], [8.251, 4.642, 5.979], [4.7, 4.226, 10.756], [8.05, 7.385, 11.913], [3.25, 5.513, 15.1], [6.03, 10.327, 8.384], [4.247, 4.987, 6.216], [6.508, 0.18, 9.848], [10.263, 1.562, 8.468], [2.492, 8.805, 10.009], [8.074, 7.434, 7.388], [4.642, 2.486, 5.962], [9.298, 1.867, 5.695], [9.106, 3.44, 5.257], [0.297, 0.667, 12.204], [2.879, 0.58, 5.869], [5.734, 1.199, 10.824], [1.409, 6.147, 11.43], [4.71, 0.629, 7.843], [7.489, 8.835, 5.274], [5.873, 7.407, 16.212], [4.408, 0.924, 6.253], [1.938, 7.495, 10.742], [1.874, 0.994, 11.853], [7.22, 0.104, 7.331], [1.855, 5.457, 14.247], [5.75, 8.758, 8.147], [9.016, 5.047, 7.369], [2.831, 7.26, 6.313], [1.807, 2.356, 10.954], [2.303, 10.196, 10.838], [1.318, 0.357, 6.249], [1.547, 7.996, 7.04], [1.532, 3.441, 9.806], [1.46, 3.867, 14.324], [1.355, 4.935, 10.376], [7.268, 7.373, 5.954], [4.265, 6.544, 6.636], [5.307, 0.411, 12.135], [5.257, 3.793, 6.648], [1.049, 0.831, 7.786], [6.62, 6.628, 11.684], [5.643, 7.14, 5.994], [7.098, 10.354, 5.719], [4.457, 1.81, 10.064], [4.13, 8.567, 10.162], [0.276, 7.023, 7.322], [9.564, 0.08, 11.268], [6.868, 5.046, 11.901], [0.234, 3.038, 8.96], [8.124, 0.929, 5.057], [9.417, 7.449, 11.018], [0.868, 2.282, 18.864], [0.426, 1.91, 23.512], [0.426, 7.165, 23.51], [5.679, 3.063, 23.934], [3.962, 4.87, 17.982], [5.118, 2.866, 17.476], [9.18, 8.314, 23.935], [9.177, 9.75, 22.407], [0.202, 0.771, 19.833], [9.162, 9.815, 20.213], [2.171, 8.312, 23.937], [7.426, 7.166, 23.516], [7.426, 0.661, 21.926], [3.925, 0.66, 21.924], [2.176, 4.499, 22.414], [5.677, 8.314, 23.943], [9.177, 5.872, 23.884], [5.484, 4.024, 15.834], [5.705, 4.658, 20.243], [9.408, 6.984, 18.696], [4.197, 6.523, 16.627], [2.289, 8.687, 18.375], [7.396, 0.291, 19.712], [8.998, 8.179, 15.998], [7.43, 3.387, 22.119], [3.926, 5.912, 21.929], [0.429, 5.903, 21.931], [0.8, 7.918, 17.184], [0.428, 3.378, 22.122], [3.926, 7.163, 23.515], [5.673, 0.623, 23.881], [2.175, 9.748, 22.405], [6.061, 9.609, 14.515], [0.426, 8.627, 22.112], [2.179, 5.87, 23.885], [5.678, 4.503, 22.41], [4.149, 7.346, 18.628], [4.028, 0.689, 19.825], [8.756, 1.862, 19.718], [5.676, 9.751, 22.411], [9.18, 4.501, 22.413], [7.542, 3.552, 19.678], [7.132, 3.804, 17.776], [9.187, 4.598, 20.256], [2.162, 3.541, 18.225], [5.632, 9.979, 20.318], [2.174, 3.06, 23.942], [8.263, 0.242, 12.177], [3.927, 3.386, 22.125], [3.207, 8.27, 16.444], [1.807, 7.322, 19.774], [3.983, 5.769, 19.817], [3.81, 10.177, 18.146], [9.175, 0.62, 23.879], [3.927, 8.634, 22.126], [0.426, 0.654, 21.927], [6.138, 1.878, 19.262], [0.491, 10.002, 18.342], [7.425, 5.913, 21.931], [8.192, 2.462, 14.446], [7.589, 3.893, 15.709], [9.177, 3.062, 23.939], [5.674, 5.872, 23.883], [3.707, 2.498, 19.117], [7.427, 1.917, 23.508], [0.335, 5.947, 19.73], [7.425, 8.634, 22.124], [2.175, 0.618, 23.878], [3.925, 1.913, 23.51], [9.415, 8.785, 17.861], [2.202, 10.247, 20.235], [2.581, 8.788, 13.631], [10.394, 2.243, 14.86], [6.838, 1.014, 13.626], [9.551, 3.778, 16.275], [5.603, 1.349, 16.301], [5.463, 9.68, 16.73], [0.895, 5.123, 17.986], [3.096, 2.764, 16.61], [5.722, 7.239, 12.862], [3.618, 3.077, 14.527], [9.965, 5.979, 16.456], [7.511, 9.768, 17.97], [7.32, 7.656, 14.623], [0.281, 0.301, 15.4], [2.236, 4.688, 20.197], [0.744, 6.484, 14.769], [1.147, 8.846, 15.13], [4.408, 9.048, 12.886], [8.04, 5.688, 15.142], [2.717, 1.331, 13.169], [2.299, 5.742, 12.698]]}, "structure_after_r2SCAN": {"cell_angstrom": [10.5, 10.5, 29.0], "elements": "O O O O O O Si O O O O Si O Si O O O O O O Si Si O O O Si O O Si Si O O Si O O O Si Si O O O Si O Si O Si O O O O O Si Si Si O O Si Si O Si O Si O Si O O O Si O O O Si O Hf Hf O O Hf O Hf Hf O O Hf O O Hf O O O O O Hf Hf Hf O O O O O O Hf O Hf O O O Hf O Hf O Hf Hf Hf O O Hf O O O O O O Hf O O O O O O O O Hf O O O Hf Hf O O Hf Hf O O Y Y O O Eu O O O Y Eu O Y O O O Y Y O O O", "tags": "01110010100100101010101110010100001011001011010001100111001001001101110112221122112222222111111122212222122211122111112121111222112112212122211111111111111111111111", "positions_angstrom": [[5.513, 0.102, 5.37], [9.672, 0.754, 9.756], [10.423, 6.505, 11.882], [6.199, 6.946, 10.12], [1.048, 9.253, 6.134], [4.401, 6.578, 8.258], [4.324, 3.29, 9.451], [0.268, 1.223, 5.329], [5.44, 3.185, 13.233], [9.171, 1.807, 7.315], [7.974, 6.078, 5.201], [5.914, 3.728, 11.805], [6.774, 4.021, 6.179], [9.333, 6.546, 7.943], [6.688, 2.421, 11.172], [2.059, 8.61, 8.447], [9.878, 8.97, 10.934], [5.366, 3.629, 8.261], [9.309, 6.749, 9.545], [2.837, 3.448, 8.821], [5.134, 7.677, 9.177], [8.251, 4.642, 5.979], [4.706, 4.196, 10.766], [8.05, 7.343, 11.899], [3.239, 5.338, 14.994], [6.03, 10.327, 8.384], [4.247, 4.987, 6.216], [6.49, 0.141, 9.86], [10.263, 1.562, 8.468], [2.495, 8.796, 10.001], [8.074, 7.434, 7.388], [4.642, 2.486, 5.962], [9.298, 1.867, 5.695], [9.106, 3.44, 5.257], [0.288, 0.682, 12.173], [2.879, 0.58, 5.869], [5.712, 1.158, 10.836], [1.414, 6.124, 11.381], [4.71, 0.629, 7.843], [7.489, 8.835, 5.274], [5.889, 7.187, 16.13], [4.408, 0.924, 6.253], [1.947, 7.485, 10.73], [1.869, 0.985, 11.808], [7.22, 0.104, 7.331], [1.851, 5.314, 14.134], [5.75, 8.758, 8.147], [9.016, 5.047, 7.369], [2.831, 7.26, 6.313], [1.796, 2.37, 10.944], [2.288, 10.201, 10.788], [1.318, 0.357, 6.249], [1.547, 7.996, 7.04], [1.524, 3.445, 9.784], [1.418, 3.739, 14.22], [1.326, 4.957, 10.286], [7.268, 7.373, 5.954], [4.265, 6.544, 6.636], [5.274, 0.355, 12.138], [5.257, 3.793, 6.648], [1.049, 0.831, 7.786], [6.648, 6.544, 11.616], [5.643, 7.14, 5.994], [7.098, 10.354, 5.719], [4.444, 1.786, 10.062], [4.136, 8.541, 10.169], [0.276, 7.023, 7.322], [9.554, 0.06, 11.255], [6.954, 4.97, 11.789], [0.222, 3.034, 8.952], [8.124, 0.929, 5.057], [9.425, 7.432, 11.016], [0.841, 2.055, 18.787], [0.356, 1.692, 23.365], [0.356, 6.947, 23.364], [5.609, 2.845, 23.787], [3.88, 4.656, 17.913], [5.082, 2.685, 17.38], [9.11, 8.097, 23.788], [9.107, 9.532, 22.26], [0.142, 0.544, 19.707], [9.1, 9.599, 20.085], [2.101, 8.094, 23.79], [7.356, 6.948, 23.368], [7.356, 0.443, 21.779], [3.855, 0.443, 21.777], [2.106, 4.281, 22.267], [5.606, 8.096, 23.796], [9.106, 5.654, 23.737], [5.426, 4.018, 15.868], [5.624, 4.426, 20.117], [9.418, 6.801, 18.621], [4.25, 6.232, 16.534], [2.283, 8.423, 18.245], [7.339, 0.078, 19.588], [8.96, 7.977, 15.917], [7.36, 3.169, 21.972], [3.856, 5.694, 21.782], [0.359, 5.686, 21.784], [0.785, 7.73, 17.078], [0.358, 3.16, 21.974], [3.856, 6.945, 23.368], [5.603, 0.405, 23.734], [2.105, 9.53, 22.258], [6.036, 9.386, 14.425], [0.356, 8.41, 21.965], [2.109, 5.652, 23.738], [5.608, 4.285, 22.262], [4.177, 7.138, 18.499], [3.962, 0.462, 19.694], [8.697, 1.639, 19.606], [5.606, 9.533, 22.264], [9.11, 4.283, 22.266], [7.489, 3.33, 19.578], [7.115, 3.566, 17.686], [9.126, 4.382, 20.118], [2.125, 3.314, 18.149], [5.566, 9.759, 20.173], [2.104, 2.842, 23.795], [8.247, 0.188, 12.156], [3.856, 3.168, 21.978], [3.22, 7.981, 16.341], [1.856, 7.011, 19.623], [3.886, 5.597, 19.704], [3.708, 9.989, 18.005], [9.105, 0.402, 23.732], [3.857, 8.416, 21.979], [0.356, 0.436, 21.78], [6.08, 1.627, 19.088], [0.454, 9.788, 18.229], [7.355, 5.695, 21.784], [8.16, 2.297, 14.354], [7.558, 3.696, 15.631], [9.106, 2.844, 23.792], [5.604, 5.654, 23.736], [3.678, 2.272, 19.002], [7.356, 1.699, 23.361], [0.297, 5.714, 19.619], [7.355, 8.416, 21.977], [2.105, 0.4, 23.73], [3.855, 1.695, 23.363], [9.392, 8.584, 17.772], [2.149, 9.995, 20.116], [2.59, 8.702, 13.508], [10.359, 2.044, 14.69], [6.794, 0.837, 13.677], [9.5, 3.547, 16.163], [5.604, 1.26, 16.071], [5.424, 9.44, 16.651], [0.845, 4.867, 17.894], [3.073, 2.582, 16.518], [5.692, 7.073, 12.783], [3.61, 2.956, 14.458], [9.949, 5.781, 16.337], [7.495, 9.57, 17.857], [7.32, 7.455, 14.547], [0.24, 0.107, 15.263], [2.171, 4.438, 20.092], [0.76, 6.362, 14.647], [1.179, 8.688, 15.032], [4.431, 8.908, 12.794], [8.007, 5.468, 15.008], [2.726, 1.29, 13.12], [2.324, 5.63, 12.6]]}, "run_times": ["melt and quench of 2 cells with the learned potential PET-MAD, 64 runs (164 atoms): 2,312 to 5,777 s each on 4 vCPUs (AMD EPYC, Intel Xeon).", "r²SCAN relaxation in VASP, 128 runs (164 atoms): 1,114 to 4,416 s each on 16 vCPUs (AMD EPYC, Intel Xeon).", "HSE06 single point in VASP, 4 runs (164 atoms): 1,417 to 2,151 s each on 16 vCPUs (AMD EPYC)."]}